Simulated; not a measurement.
{"formula": "Y2MgCoC", "space_group": "P4/mmm", "property": "electric field gradients and quadrupole couplings", "method": {"name": "r²SCAN", "program": "dft", "known_error": "In our tests on 74 crystals, none a known magnet or with a U, 83 quadrupole couplings lay typically 10% from the measured ones, but small ones can be far off, and in four salts with nearly degenerate d orbitals Fe's Mössbauer splittings were mostly 1.6 to 3 times too large."}, "notes": ["The gradients are for atoms at rest. Vzz is the tensor's principal value of largest size. A coupling is the size of eQVzz/h, for the isotope's tabulated quadrupole moment Q (Stone, IAEA, INDC(NDS)-0833, 2021).", "The gradients are those of the magnetic state, whose order, uneven filling of the orbitals or slight distortion can give a site a gradient or an asymmetry that the structure's symmetry forbids. Where it makes a site's atoms differ, the largest is given. An NQR line leaves out the hyperfine field of that order, which would split it.", "The remaining notes are on the crystal's structure and ground state.", "r²SCAN puts the magnetic metals Cr, Fe and Co too low in energy beside many of their compounds, so one that has been made can seem unstable, most of all where that element is among its competing phases.", "r²SCAN can give a metal moments that are too large, or that the real one lacks, and can choose the wrong order."], "caution": "Some of these results are doubtful; see the notes after them.", "values": {"sites": {"Y": {"Vzz_1e21_V_per_m2": -13.9, "asymmetry": 0.49}, "Mg": {"Vzz_1e21_V_per_m2": -1.02, "asymmetry": 0.0, "isotope": "25Mg", "quadrupole_coupling_size_MHz": 4.88, "highest_NQR_line_MHz": 1.47}, "Co": {"Vzz_1e21_V_per_m2": -6.83, "asymmetry": 0.0, "Vzz_axis": "along c (towards a neighbouring C)", "isotope": "59Co", "quadrupole_coupling_size_MHz": 69.4, "highest_NQR_line_MHz": 14.9}, "C": {"Vzz_1e21_V_per_m2": -2.57, "asymmetry": 0.0}}}, "structure": {"cell": {"a": 5.089, "c": 3.687}, "sites": [["Y", "2e", 0, 0.5, 0.5], ["Mg", "1a", 0, 0, 0], ["Co", "1c", 0.5, 0.5, 0], ["C", "1d", 0.5, 0.5, 0.5]], "relaxed_in": "r²SCAN", "starting_structure": "a calculated one from the Alexandria database"}, "ground_state": {"method": "r²SCAN", "program": "dft", "energy_above_hull_meV_per_atom": 65, "magnetic_order": "antiferromagnetic"}, "notes_on_the_results": {"notes": ["By Löwdin's projections, Co's d orbitals hold 7.67 electrons, and dxy + dx²−y² − (dxz + dyz)/2 − dz² is +0.43, with z along the axis of Vzz. These counts move charge from anions to cations, so they compare only between sites with like neighbours, and to about 0.03 electron. A positive imbalance makes Vzz more positive, but uneven p orbitals, which aren't counted, often outweigh it.", "At Y, Mg and C, a coarser mesh of k-points may change the gradient by up to a quarter, or by 0.04 × 10²¹ V/m² where it is small."]}, "run_times": {"this_property": ["r²SCAN single point with electric field gradients, 2 runs (10 atoms, spin-polarised): 13 s (972 k-points) and 46 s (2,048 k-points) on 16 vCPUs (AMD EPYC).", "r²SCAN single point (10 atoms, 490 k-points, spin-polarised): 18 s on 16 vCPUs (AMD EPYC).", "Together these used 21 vCPU-minutes."]}}